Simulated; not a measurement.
{"formula": "Y6Pd2Au", "space_group": "Immm", "property": "plasma frequency and Fermi velocity", "method": {"name": "r²SCAN", "program": "The DFT code and BoltzTraP2 26.3.1", "known_error": "In our tests on 28 metals, its plasma frequencies missed the measured ones by 13% in the median and were mostly too high, most of all in the magnets Fe and FeSn, at 1.7 and 2.6 times the measured."}, "notes": ["BoltzTraP2 interpolated the bands from 1530 irreducible k-points. The sums over the Fermi surface are at 300 K, without spin–orbit coupling. The plasma frequency is Drude's, unscreened. All electrons are taken to have one mean free path λ, which isn't calculated. Correlations that make electrons heavier are left out."], "structure": {"cell": {"a": 9.441, "b": 9.743, "c": 10.127}, "sites": [["Y", "8l", 0, 0.3123, 0.2421], ["Y", "8m", 0.2005, 0, 0.1678], ["Y", "8n", 0.2818, 0.3226, 0], ["Pd", "4g", 0, 0.1577, 0], ["Pd", "4i", 0, 0, 0.3667], ["Au", "2b", 0, 0.5, 0.5], ["Au", "2d", 0.5, 0, 0.5]], "relaxed_in": "r²SCAN", "starting_structure": "a calculated one from the Alexandria database"}, "values": {"plasma_frequency_eV": 1.3, "rms_fermi_velocity_1e5_m_per_s": 1.35, "resistivity_times_mean_free_path_1e-16_ohm_m2": 43.0, "lowest_plasma_frequency_eV": 1.22, "highest_plasma_frequency_eV": 1.34, "resistivity_times_mean_free_path_along_best_axis_1e-16_ohm_m2": 40.5, "resistivity_times_mean_free_path_along_worst_axis_1e-16_ohm_m2": 46.7}, "ground_state": {"method": "r²SCAN", "program": "dft", "energy_above_hull_meV_per_atom": 44, "magnetic_order": "none"}, "notes_on_the_results": {"notes": ["The plasma frequency is 1.34 eV along c, 1.34 along a and 1.22 along b, with a root mean square of 1.30. On their own k-mesh, these sums have 0.92 states per eV and atom at the Fermi level.", "The resistivity times λ is 40.5 × 10⁻¹⁶ Ω m² along c, 42.3 along a and 46.7 along b, with a harmonic mean of 43.0."]}, "run_times": {"this_property": ["r²SCAN single point with band energies, 10 runs (18 atoms, 96 k-points): from 15 s (bands at 38 k-points) to 1.7 min (bands at 591 k-points) on 16 vCPUs, summing to 9.9 min.", "BoltzTraP2, band interpolation and Boltzmann transport, 5 runs (18 atoms, 10 bands): from 3 s (38 irreducible k-points) to 13 s (1,530 irreducible k-points) on 4 vCPUs (AMD EPYC), summing to 27 s.", "Together these used 2.7 vCPU-hours."]}}